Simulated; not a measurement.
{"step": "MoCp2Cl2* + H* → MoCp2Cl* + HCl*", "abbreviations": {"Cp": "cyclopentadienyl, C5H5"}, "face": "Mo(110)", "about": "Part of a network of reactions for the thermal atomic layer deposition of Mo on itself. The slab was cut from the crystal at rev-vdW-DF2's lattice (a = 3.149 Å), and is 6.7 Å thick, with its lowest 50% of atoms held. In rev-vdW-DF2's tests of this slab with Cl, CO and an adatom, a finer k-mesh than the energies' moved an energy of adsorption by up to 0.03 eV (1.5%), a wider cell (where the site was the same) by 0.02 eV (0.8%), and more held layers by 0.02 eV (0.9%), where the percentages are of those energies' mean size. ", "method": "Plane-wave PAW DFT in our DFT code. rev-vdW-DF2 made the structures and vibrations, from starts that learned potentials proposed, and r²SCAN+rVV10, optB88-vdW and RPBE are single points on those structures. optB88-vdW is close kin to rev-vdW-DF2, so their agreement shows little, and RPBE has no dispersion, so it binds large fragments too weakly. A star marks what is adsorbed. Each fragment is alone in its cell on a clean face, where a film that grows is crowded and rough. Energies are electronic, with no zero-point energy unless they say so. The slab is Mo100, with its lowest 50 atoms held, in a cell of 1.75 nm² by 27.5 Å, with a dipole correction. Its k-mesh is 2×2 shifted for structures and 3×3 for energies, which are extrapolated from a Gaussian smearing of 0.2 eV. Each energy had a search for lower electronic states. rev-vdW-DF2's also tested for a magnet, and the other methods have spin only where it found one. Wavenumbers are with the slab held still, so by the reduced mass the stretch of a bond to one of its atoms is too low, by up to about half where that atom is much the lighter. Reactants and products are each at their lowest found, and apart, from runs that aren't among those timed here. For a metal complex that any cycle doses, a whole silane, H2, O2, O3 and N2O, that is only among the forms in which it lands from the gas. Atoms count as bonded within 1.22 times the sum of their covalent radii plus 0.1 Å, and hollows of different stacking aren't told apart.", "search": "The learned potential PET-MAD began 36 scans and 80 guesses with the bonds half made, and refined the lowest. A second search began from a low pose of MoCp2Cl2* that DFT had relaxed. DFT tried 1 of the lowest paths, and a lower one may exist. Moves between sites and conformers are taken to be faster than the step. One calculator jumped between all these structures, which is the likely cause of any warning on its trajectory's energy.", "known_errors": ["Against 15 barriers of small molecules on Ru, Rh, Ir and NiAl, derived from measurements (three are those of functionals that match molecular beams, one of them RPBE), the mean absolute error was 0.41 eV (46% of the mean size) in rev-vdW-DF2, 0.50 (55%) in r²SCAN+rVV10, 0.35 (39%) in optB88-vdW and 0.16 (18%) in RPBE. On average rev-vdW-DF2 put the 7 from the gas 0.56 eV (77%) too low, the 5 splittings on the surface 0.29 eV (31%) too low and the 3 recombinations 0.28 eV (22%) too high. In rev-vdW-DF2, 29 differences between them of over 0.2 eV (0.87 on average) were 58% off, and 86% had the right sign. So rev-vdW-DF2 missed our pass mark (0.2 eV and 25%, with differences under 50% off and 85% right in sign). RPBE met it. Trends between faces are barely tested. No measured case had a halogen, a precursor or a large ligand, or was on Mo or a silicide.", "In all 26 whole reactions that were checked against tabulated enthalpies (of metal halides, carbonyls and RuO₄), all four methods put the way from the gaseous precursor to the film too far uphill, by a mean 1.6 to 1.9 eV a molecule (47% to 57% of the mean size). Their spread doesn't show this error, and how it's shared among the steps is unknown.", "A random 162 steps were searched again on PET-MAD alone, about three times as hard and from another seed. In rev-vdW-DF2 its top was over 0.1 eV lower (about 14% of a typical barrier) in 24, and that much higher in 11. Only 10 of the lower ones were converged saddles that lead to the products, and those were at most 0.5 eV lower.", "As a test of the program alone, VASP made r²SCAN+rVV10 single points on the same structures for 1099 steps of smaller fragments without spin. Its barriers differed from our DFT code's by a mean 0.004 eV (0.6% of their mean size), and by at most 0.03."], "outcome": "On the lowest proposed path DFT couldn't converge this step's saddle, so the barrier is only an estimate, which may be too high or too low. The top is no stationary point: DFT relaxed it with its reacting coordinates held where PET-MAD's path was highest, and with springs on any other bond within the adsorbate that was about to part. Its distances from the slab were held too, as a first relaxation slid away from that point or was otherwise unsound. ", "reaction_energy_eV": {"rev-vdW-DF2": -0.8, "r²SCAN+rVV10": -0.78, "optB88-vdW": -0.63, "RPBE": -0.28, "range": "0.52 eV, 84% of their mean size (0.17 eV without RPBE)", "signs": "agree"}, "in_rev-vdW-DF2": {"apart": {"MoCp2Cl2*": "Mo to 1 Mo; C to 2 Mo (×2); C to 1 Mo (×3); H to 1 Mo; Cl to 2 Mo; Cl to 1 Mo", "H*": "H to 3 Mo", "MoCp2Cl*": "Mo to 4 Mo; C to 2 Mo (×6); C to 1 Mo (×4); Cl to 3 Mo", "HCl*": "Cl to 1 Mo"}, "at_the_top": {"bonds_to_the_slab_Å": {"C2–Mo(s)": [2.36, 2.49], "C4–Mo(s)": [2.14], "C6–Mo(s)": [2.44, 2.47, 2.64], "C8–Mo(s)": [2.24], "H9–Mo(s)": [1.98], "C10–Mo(s)": [2.29, 2.48], "Cl22–Mo(s)": [2.53, 2.7, 2.79], "H24–Mo(s)": [2.12, 2.15]}, "own_bonds_Å": {"C2–C4": 1.47, "C4–C6": 1.5, "Mo1–C8": 2.18, "C6–C8": 1.53, "C8–H9": 1.16, "C2–C10": 1.49, "C8–C10": 1.5, "Mo1–C12": 2.18, "Mo1–C14": 2.29, "C12–C14": 1.44, "Mo1–C16": 2.39, "C14–C16": 1.42, "Mo1–C18": 2.3, "C16–C18": 1.42, "Mo1–C20": 2.17, "C12–C20": 1.45, "C18–C20": 1.44, "Mo1–Cl23": 2.28, "Cl22–H24": 1.39}, "bader_charge_e": -1.48, "bader_charges_e": {"Mo1": 1.28, "C2": -0.26, "C4": -0.22, "C6": -0.34, "C8": -0.37, "C10": -0.29, "C12": -0.16, "C14": -0.13, "C16": -0.09, "C18": -0.15, "C20": -0.16, "Cl22": -0.48, "Cl23": -0.56}, "work_function_eV": {"clean": 4.84, "with_it": 4.19}, "d_band_centre_of_the_bonded_atoms_when_clean_eV": -0.2, "moment_of_the_cell_μB": 1.02, "largest_move_of_a_slab_atom_Å": 0.17, "wavenumbers_cm-1": "525i 334i 19 31 40 57 68 76 87 92 118 160 162 164 203 229 291 299 308 331 368 403 439 563 568 585 656 684 703 709 738 763 773 778 794 816 821 840 869 891 906 911 920 966 969 980 1011 1033 1043 1089 1095 1117 1163 1182 1232 1235 1264 1303 1349 1396 1405 1431 2294 2822 3032 3055 3056 3074 3098 3128 3138 3144"}}, "notes": ["MoCp2Cl2* is taken as it lands from the gas, with no full bond from its Mo to the slab. A form with one may be much lower, and may be the one in which it lands on another face.", "Whatever has over nine atoms other than H is in a wider cell than the rest. Each energy is taken against its own cell's clean slab."], "doubts": ["Some of these results are doubtful; see the notes after them."], "notes_on_the_results": {"doubts": ["MoCp2Cl* has a ring that lies on the slab, and holds its Mo by only one carbon, so it's well on the way to splitting."]}, "run_times": ["a search for a fragment's poses with the learned potential PET-MAD (123 atoms): 696 s on 16 vCPUs (AMD EPYC).", "a search for a step's saddles with the learned potential PET-MAD, 2 runs (124 atoms): 1,990 to 4,035 s each on 16 vCPUs (AMD EPYC, Intel Xeon).", "rev-vdW-DF2 search for a saddle and its ends in our DFT code, with the learned potential PET-MAD choosing the steps (124 atoms): 8,795 s on 16 vCPUs (AMD EPYC).", "rev-vdW-DF2 relaxation of a slab in our DFT code (100 atoms): 112 s on 16 vCPUs (AMD EPYC).", "rev-vdW-DF2 single point on a slab in our DFT code, with a search for lower electronic states, 2 runs (100 atoms): 46 to 698 s each on 16 vCPUs (AMD EPYC).", "r²SCAN+rVV10 single point on a slab in our DFT code, with a search for lower electronic states (100 atoms): 342 s on 16 vCPUs (AMD EPYC).", "optB88-vdW single point on a slab in our DFT code, with a search for lower electronic states (100 atoms): 82 s on 16 vCPUs (AMD EPYC).", "RPBE single point on a slab in our DFT code, with a search for lower electronic states (100 atoms): 78 s on 16 vCPUs (AMD EPYC).", "rev-vdW-DF2 relaxation of a held top in our DFT code, with the learned potential PET-MAD choosing the steps (124 atoms): 485 s on 16 vCPUs (AMD EPYC).", "rev-vdW-DF2 single point on a slab in our DFT code, with a search for lower electronic states (124 atoms): 318 s on 32 vCPUs (Intel Xeon).", "r²SCAN+rVV10 single point on a slab in our DFT code, with a search for lower electronic states (124 atoms): 426 s on 32 vCPUs (Intel Xeon).", "optB88-vdW single point on a slab in our DFT code, with a search for lower electronic states (124 atoms): 336 s on 32 vCPUs (AMD EPYC).", "RPBE single point on a slab in our DFT code, with a search for lower electronic states (124 atoms): 170 s on 32 vCPUs (AMD EPYC).", "rev-vdW-DF2 force constants of an adsorbate by finite differences in our DFT code, 4 runs (124 atoms): 2,284 to 2,685 s each on 16 vCPUs (AMD EPYC)."]}